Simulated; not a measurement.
{"formula": "CuPdPt2O6", "space_group": "Cmmm", "property": "band gap", "method": {"name": "HSE06, without phonons or spin–orbit coupling", "program": "dft", "known_error": "In our tests on nine magnetic oxides of copper, HSE06's gap was always wider than the measured one, by 1.4 eV on average."}, "notes": ["Whether the gap is direct is judged in the zone of the magnetic cell, which is twice as large as the crystal's primitive cell and folds its bands.", "HSE06 with spin–orbit coupling isn't set up here for magnets.", "Spin–orbit coupling, which is left out, may change this gap.", "The remaining notes are on the crystal's structure and ground state.", "r²SCAN binds monovalent Cu in oxides too weakly against divalent Cu and the metal, by about 0.1 eV for each Cu atom in our test against measurement. So it makes Cu₂O unstable against CuO and Cu, though the real one is stable.", "Without a U, r²SCAN can turn an insulating oxide or halide with moments into a metal.", "r²SCAN can give a metal moments that are too large, or that the real one lacks, and can choose the wrong order."], "structure": {"cell": {"a": 7.115, "b": 9.955, "c": 3.135}, "sites": [["Cu", "2a", 0, 0, 0], ["Pd", "2b", 0.5, 0, 0], ["Pt", "4f", 0.25, 0.25, 0.5], ["O", "4j", 0, 0.1451, 0.5], ["O", "8p", 0.2075, 0.371, 0]], "relaxed_in": "r²SCAN", "starting_structure": "a calculated one from the Open Quantum Materials Database"}, "values": {"band_gap_eV": 1.54, "gap_type": "indirect", "least_direct_gap_eV": 1.74, "band_gap_with_spin_orbit_eV": null, "sizes_of_the_largest_moments_within_atomic_spheres_μB": {"Cu": 0.78}}, "ground_state": {"method": "r²SCAN", "program": "dft", "energy_above_hull_meV_per_atom": 4, "band_gap_eV": 0.0, "band_gap_with_spin_orbit_eV": 0.0, "magnetic_order": "antiferromagnetic"}, "notes_on_the_results": {"notes": ["The structure was relaxed as a metal's, since r²SCAN leaves it no gap."]}, "run_times": {"this_property": ["HSE06 single point with band energies, 2 runs (20 atoms, 75 k-points, spin-polarised): 1.8 min (bands at 4 k-points) and 1.9 min (bands at 6 k-points) on 16 vCPUs (AMD EPYC)."]}}